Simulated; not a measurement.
{"material": "amorphous B₀.₉Ti₀.₁O₁.₅₅ on GaP", "family": "amorphous insulators on silicon, germanium and other cubic channels", "design": {"channel": "GaP", "host": "B", "guest": "Ti", "share": 0.1, "nitrogen": 0}, "what": "one cell of amorphous B₀.₉Ti₀.₁O₁.₅₅", "formula": "Ti5B46O79", "method": "Quenched from the melt with the learned potential PET-MAD, which also gave the vibrations, and relaxed with its cell in r²SCAN (our DFT code). The gap with vibrations is from one snapshot, so its difference from the gap at rest is noisy. A gap is at Γ. It passes over one filled level for every 20 anions, and up to as many empty ones that are spread over fewer than ten atoms. The optical permittivity is from r²SCAN in VASP.", "check_against_measurements": {"summary": "This method failed its check, against internal photoemission from one group on 12 channels and photoemission from seven groups on silicon. Between channels, a change in the insulator's conduction edge over the channel's valence edge was 0.68 eV off (root mean square), where 0.5 was allowed and predicting no change gives 0.70. A change of insulator was 0.69 eV off for electrons, against 0.64, and 0.87 for holes, against 0.92. Without silica, both were about twice as far off as predicting no change. Against internal photoemission, the conduction edges of insulators other than silica lay 0.5 eV too low on silicon, on average, and 0.5 eV too high on germanium. Barriers for holes were 0.7 eV too high on average, and Al₂O₃'s and HfO₂'s on silicon 0.9 to 2.3 eV too high. Nine of the alloy channels weren't compared, SiGe among them. The channel's gap, which the barrier for electrons subtracts, is unchecked, as are the density, the permittivity and the bonds.", "properties": {}}, "caveats": ["By our own rule, a cell is partly crystallised if its cations' strongest Bragg peak is over half a perfect crystal's. Glassy ones have 0.15 to 0.4 of it, and some lie between.", "The hybrid's gaps of these glasses can miss those of real films by about 2 eV either way. Silica's is 9.9 eV against a measured 8.9 (Afanas'ev and Stesmans, 2000)."], "quench_ps": 13.8, "partly_crystallised": false, "density_g_cm3": 1.523, "optical_permittivity_zz": 2.026, "gap_ev": {"r2scan": 4.799, "hse06": 6.194, "dielectric_dependent_pbe0": 9.693, "dielectric_dependent_pbe0_with_vibrations": 8.91}, "cations": {"B": {"anions_around": 3.0, "median_bond_angstrom": 1.365}, "Ti": {"anions_around": 4.0, "median_bond_angstrom": 1.805}}, "largest_force_left_ev_angstrom": 0.272, "structure_from_learned_potential": {"lattice_angstrom": [[12.513, 0.0, 0.0], [0.0, 12.513, 0.0], [0.0, 0.0, 12.513]], "sites_fractional": [["Ti", 0.216, 0.5443, 0.5679], ["O", 0.5789, 0.6888, 0.8551], ["O", 0.7094, 0.2634, 0.7776], ["B", 0.2188, 0.9879, 0.6984], ["B", 0.1125, 0.3457, 0.6152], ["B", 0.9879, 0.6165, 0.2659], ["O", 0.1203, 0.2622, 0.6855], ["O", 0.0572, 0.2012, 0.3691], ["Ti", 0.6048, 0.1657, 0.7743], ["O", 0.5587, 0.9059, 0.6121], ["O", 0.4393, 0.7677, 0.6671], ["B", 0.6385, 0.7024, 0.2883], ["O", 0.1943, 0.931, 0.607], ["O", 0.3356, 0.2938, 0.754], ["Ti", 0.553, 0.862, 0.9341], ["O", 0.1809, 0.2781, 0.058], ["O", 0.6857, 0.7242, 0.3836], ["O", 0.9986, 0.6984, 0.3369], ["B", 0.5113, 0.8078, 0.5968], ["O", 0.1425, 0.4449, 0.6444], ["O", 0.3458, 0.3947, 0.3036], ["O", 0.5411, 0.7541, 0.506], ["B", 0.463, 0.6001, 0.2644], ["O", 0.9309, 0.6009, 0.9376], ["O", 0.4509, 0.1112, 0.2521], ["B", 0.7667, 0.8913, 0.0377], ["O", 0.7549, 0.6235, 0.8702], ["B", 0.2636, 0.964, 0.0774], ["O", 0.7483, 0.4505, 0.2388], ["O", 0.3978, 0.5729, 0.3468], ["B", 0.4088, 0.0903, 0.1528], ["O", 0.0426, 0.8446, 0.532], ["B", 0.3854, 0.6769, 0.6972], ["B", 0.8252, 0.6209, 0.9532], ["Ti", 0.0066, 0.7131, 0.4814], ["B", 0.9429, 0.8735, 0.1023], ["O", 0.166, 0.3359, 0.2876], ["B", 0.5125, 0.5527, 0.0772], ["B", 0.6294, 0.3595, 0.4834], ["O", 0.5158, 0.9798, 0.0043], ["B", 0.0966, 0.8823, 0.6173], ["B", 0.7564, 0.4334, 0.615], ["B", 0.6988, 0.648, 0.1079], ["O", 0.3028, 0.2106, 0.311], ["B", 0.6455, 0.7322, 0.4852], ["O", 0.8232, 0.1053, 0.2242], ["O", 0.1145, 0.5974, 0.8991], ["O", 0.8665, 0.847, 0.0285], ["B", 0.0808, 0.222, 0.4732], ["O", 0.9992, 0.2656, 0.0064], ["O", 0.0254, 0.8045, 0.1114], ["O", 0.6846, 0.8388, 0.992], ["O", 0.75, 0.5338, 0.574], ["B", 0.0761, 0.2606, 0.0833], ["O", 0.7539, 0.984, 0.096], ["B", 0.0696, 0.8241, 0.814], ["B", 0.5182, 0.4598, 0.9006], ["B", 0.8361, 0.0187, 0.1609], ["B", 0.3757, 0.3282, 0.8495], ["B", 0.4673, 0.6951, 0.8666], ["B", 0.2284, 0.9233, 0.8826], ["B", 0.0176, 0.6457, 0.8905], ["O", 0.0448, 0.2326, 0.1849], ["O", 0.0793, 0.3252, 0.5113], ["O", 0.5546, 0.1389, 0.9074], ["B", 0.2231, 0.3358, 0.975], ["O", 0.5282, 0.3435, 0.5217], ["O", 0.711, 0.3528, 0.5567], ["O", 0.2793, 0.9663, 0.9688], ["O", 0.1381, 0.8605, 0.8932], ["O", 0.6477, 0.0449, 0.7061], ["B", 0.4516, 0.2699, 0.4979], ["O", 0.8967, 0.5559, 0.2708], ["O", 0.3156, 0.6248, 0.6349], ["O", 0.0549, 0.8781, 0.7202], ["O", 0.4366, 0.7669, 0.9408], ["B", 0.5893, 0.953, 0.7054], ["B", 0.7173, 0.3667, 0.3014], ["O", 0.474, 0.3772, 0.8462], ["O", 0.1085, 0.1395, 0.5405], ["O", 0.4548, 0.5485, 0.1685], ["O", 0.8198, 0.3645, 0.8931], ["O", 0.8966, 0.4368, 0.1192], ["B", 0.3976, 0.2542, 0.6738], ["O", 0.1907, 0.7209, 0.1314], ["O", 0.2701, 0.9421, 0.7832], ["B", 0.0903, 0.2559, 0.2813], ["O", 0.7158, 0.7163, 0.5673], ["B", 0.5082, 0.0885, 0.9915], ["O", 0.7554, 0.2651, 0.2892], ["O", 0.8947, 0.6539, 0.5511], ["B", 0.1472, 0.6202, 0.1323], ["O", 0.6085, 0.6039, 0.0641], ["O", 0.4544, 0.1432, 0.0682], ["O", 0.4901, 0.2015, 0.6953], ["B", 0.1333, 0.8133, 0.122], ["O", 0.3268, 0.02, 0.1456], ["B", 0.1564, 0.5199, 0.9645], ["O", 0.7828, 0.2434, 0.1002], ["O", 0.8023, 0.4168, 0.7126], ["B", 0.4058, 0.1745, 0.3268], ["O", 0.0074, 0.7372, 0.8318], ["O", 0.1711, 0.4195, 0.9262], ["B", 0.7761, 0.3482, 0.794], ["O", 0.465, 0.2042, 0.4126], ["O", 0.323, 0.3104, 0.9422], ["O", 0.3664, 0.2621, 0.5683], ["O", 0.1889, 0.5436, 0.0658], ["O", 0.1814, 0.9099, 0.123], ["O", 0.19, 0.0924, 0.7087], ["O", 0.6113, 0.5009, 0.8601], ["O", 0.6435, 0.386, 0.3792], ["O", 0.4005, 0.6404, 0.8002], ["B", 0.8505, 0.4808, 0.207], ["B", 0.648, 0.6039, 0.8657], ["O", 0.9301, 0.9619, 0.1658], ["B", 0.7899, 0.6347, 0.566], ["B", 0.1383, 0.1629, 0.6438], ["O", 0.4711, 0.498, 0.9918], ["B", 0.339, 0.4834, 0.3667], ["O", 0.5325, 0.6815, 0.2811], ["O", 0.276, 0.4803, 0.4549], ["O", 0.1192, 0.6354, 0.5179], ["B", 0.2711, 0.3145, 0.3021], ["O", 0.5617, 0.9079, 0.8007], ["O", 0.0655, 0.588, 0.1953], ["Ti", 0.8706, 0.3294, 0.0237], ["O", 0.7939, 0.632, 0.0576], ["B", 0.7865, 0.2053, 0.203], ["O", 0.7044, 0.7033, 0.2012]]}, "structure_after_r2scan": {"lattice_angstrom": [[13.197, -1.113, -0.105], [-1.113, 13.728, -0.235], [-0.105, -0.235, 12.13]], "sites_fractional": [["Ti", 0.2193, 0.5828, 0.556], ["O", 0.6107, 0.6684, 0.8774], ["O", 0.6682, 0.2637, 0.7858], ["B", 0.1073, 0.0489, 0.7139], ["B", 0.1219, 0.3838, 0.6003], ["B", 0.9829, 0.5978, 0.2746], ["O", 0.1047, 0.3108, 0.6751], ["O", 0.0779, 0.2412, 0.3427], ["Ti", 0.5662, 0.1601, 0.7683], ["O", 0.6199, 0.8967, 0.6234], ["O", 0.4751, 0.7737, 0.6414], ["B", 0.6771, 0.6542, 0.3108], ["O", 0.0799, 0.9912, 0.6211], ["O", 0.3281, 0.2844, 0.7163], ["Ti", 0.553, 0.8793, 0.9396], ["O", 0.1571, 0.3323, 0.0206], ["O", 0.7207, 0.6663, 0.4133], ["O", 0.0082, 0.6874, 0.3287], ["B", 0.5715, 0.8023, 0.603], ["O", 0.1569, 0.4786, 0.6315], ["O", 0.3659, 0.4315, 0.3305], ["O", 0.615, 0.74, 0.5365], ["B", 0.4889, 0.6106, 0.2594], ["O", 0.9316, 0.5846, 0.9315], ["O", 0.4049, 0.1275, 0.2455], ["B", 0.7462, 0.8888, 0.0797], ["O", 0.7632, 0.6019, 0.8739], ["B", 0.2178, 0.9519, 0.0813], ["O", 0.8237, 0.3745, 0.3575], ["O", 0.4116, 0.6045, 0.3331], ["B", 0.3662, 0.0795, 0.1496], ["O", 0.0539, 0.8524, 0.4977], ["B", 0.4214, 0.6863, 0.6754], ["B", 0.8337, 0.5967, 0.9547], ["Ti", 0.0228, 0.718, 0.476], ["B", 0.9155, 0.8537, 0.1057], ["O", 0.1992, 0.3675, 0.2659], ["B", 0.5287, 0.5387, 0.0733], ["B", 0.6718, 0.3243, 0.5185], ["O", 0.4717, 0.9653, 0.9872], ["B", 0.0653, 0.8918, 0.6023], ["B", 0.7889, 0.441, 0.6676], ["B", 0.725, 0.597, 0.1216], ["O", 0.3203, 0.2621, 0.2722], ["B", 0.6902, 0.6864, 0.5181], ["O", 0.9045, 0.0995, 0.2125], ["O", 0.0941, 0.5873, 0.8544], ["O", 0.8144, 0.8234, 0.0733], ["B", 0.0905, 0.2625, 0.4526], ["O", 0.9796, 0.3467, 0.0035], ["O", 0.9803, 0.7881, 0.0916], ["O", 0.649, 0.8625, 0.041], ["O", 0.8441, 0.5313, 0.6478], ["B", 0.0629, 0.3308, 0.0635], ["O", 0.7771, 0.9816, 0.1254], ["B", 0.0542, 0.7978, 0.7909], ["B", 0.5114, 0.4566, 0.8859], ["B", 0.877, 0.0105, 0.1626], ["B", 0.3554, 0.3354, 0.8142], ["B", 0.5169, 0.6871, 0.8444], ["B", 0.1547, 0.9493, 0.8843], ["B", 0.0071, 0.6274, 0.866], ["O", 0.0444, 0.3029, 0.171], ["O", 0.1057, 0.3594, 0.4892], ["O", 0.5157, 0.1165, 0.8971], ["B", 0.2082, 0.3753, 0.9328], ["O", 0.5695, 0.3242, 0.5304], ["O", 0.7365, 0.3886, 0.5832], ["O", 0.2157, 0.9811, 0.9744], ["O", 0.1044, 0.8536, 0.8775], ["O", 0.6115, 0.0566, 0.6978], ["B", 0.4814, 0.2806, 0.4768], ["O", 0.9144, 0.5269, 0.322], ["O", 0.3277, 0.6505, 0.6327], ["O", 0.0577, 0.8253, 0.6846], ["O", 0.4776, 0.7604, 0.8992], ["B", 0.6141, 0.9596, 0.7122], ["B", 0.7816, 0.2786, 0.3702], ["O", 0.4553, 0.3827, 0.8232], ["O", 0.0878, 0.1894, 0.5271], ["O", 0.4709, 0.5622, 0.1589], ["O", 0.7619, 0.3385, 0.9429], ["O", 0.8421, 0.4196, 0.1704], ["B", 0.3965, 0.2493, 0.6483], ["O", 0.1219, 0.7066, 0.0812], ["O", 0.1465, 0.0165, 0.8076], ["B", 0.109, 0.3033, 0.2595], ["O", 0.7363, 0.6463, 0.603], ["B", 0.466, 0.0635, 0.9791], ["O", 0.8142, 0.2012, 0.3171], ["O", 0.9096, 0.6699, 0.5485], ["B", 0.0912, 0.6095, 0.0998], ["O", 0.6333, 0.5584, 0.0706], ["O", 0.414, 0.1098, 0.0543], ["O", 0.462, 0.1917, 0.6878], ["B", 0.0844, 0.7925, 0.0975], ["O", 0.2866, 0.004, 0.1554], ["B", 0.135, 0.5281, 0.9254], ["O", 0.8229, 0.2158, 0.1214], ["O", 0.7971, 0.4064, 0.7706], ["B", 0.401, 0.2154, 0.2963], ["O", 0.9965, 0.71, 0.8113], ["O", 0.1852, 0.4568, 0.8835], ["B", 0.7412, 0.3361, 0.8316], ["O", 0.479, 0.2548, 0.3683], ["O", 0.2883, 0.3341, 0.8966], ["O", 0.3936, 0.2665, 0.5377], ["O", 0.1301, 0.5404, 0.0369], ["O", 0.1512, 0.8764, 0.1198], ["O", 0.099, 0.1462, 0.7163], ["O", 0.6052, 0.4954, 0.847], ["O", 0.7067, 0.2594, 0.4462], ["O", 0.4644, 0.6372, 0.7561], ["B", 0.8619, 0.4394, 0.2805], ["B", 0.659, 0.588, 0.8685], ["O", 0.9469, 0.9473, 0.1493], ["B", 0.8301, 0.6141, 0.5978], ["B", 0.0963, 0.2142, 0.6383], ["O", 0.4761, 0.4893, 0.9845], ["B", 0.3463, 0.5233, 0.3636], ["O", 0.5789, 0.6678, 0.2912], ["O", 0.2688, 0.5349, 0.4318], ["O", 0.128, 0.6609, 0.5231], ["B", 0.2958, 0.3535, 0.2921], ["O", 0.6145, 0.9244, 0.8169], ["O", 0.0295, 0.5722, 0.1815], ["Ti", 0.8502, 0.3328, 0.0567], ["O", 0.8124, 0.6012, 0.0643], ["B", 0.8471, 0.1741, 0.2168], ["O", 0.7379, 0.6271, 0.2296]]}, "run_times": ["r²SCAN and HSE06 on the channel's crystal in our DFT code (8 atoms): 15 s on 16 vCPUs (AMD EPYC).", "melt, quench and vibrations of the glass with PET-MAD, 6 runs (130 atoms): 2,050 to 2,421 s each on 4 vCPUs (Intel Xeon).", "r²SCAN relaxation of the glass in our DFT code, 6 runs (130 atoms): 234 to 874 s each on 16 vCPUs (AMD EPYC).", "levels of the glass in our DFT code, once with HSE06 and twice with dielectric-dependent PBE0, 6 runs (130 atoms): 256 to 439 s each on 16 vCPUs (AMD EPYC).", "melt and quench of the insulator on the channel with PET-MAD, 10 runs (248 atoms): 749 to 1,585 s each on 16 vCPUs (AMD EPYC, Intel Xeon).", "r²SCAN relaxation of the stack in our DFT code, 10 runs (248 atoms): 198 to 351 s each on 16 vCPUs (AMD EPYC, Intel Xeon)."]}